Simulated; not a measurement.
{"formula": "C20H13I", "space_group": "R-3", "property": "Bader charges", "method": {"name": "r²SCAN+rVV10, with Bader's analysis of the density", "program": "our DFT code", "known_error": "In our tests on over 100 crystals, our DFT code's and VASP's mean charges of an element differed by 0.01 e in the median, and by about 0.3 e at most, in perchlorates, where our DFT code's match a calculation with all the electrons."}, "notes": ["Sites are numbered by element in the order of the structure's list, and are given only where an element's atoms differ by 0.05 e or more.", "A Bader charge is not an oxidation state: in a salt it's usually smaller, and in an alloy it also counts how the atoms share the space.", "Our own script averages the atoms' charges, and gives any maximum of the density on a bond between two like atoms of a non-metal or metalloid to those atoms.", "The values leave out spin–orbit coupling.", "The remaining notes are on the crystal's structure and ground state.", "In a crystal of molecules, the gap in r²SCAN+rVV10 was typically 35 to 45% narrower than by G₀W₀ in our tests."], "values": {"mean_charges_e": {"C": -0.03, "H": 0.05, "I": 0.05}, "charges_of_unlike_sites_e": {"C1": 0.04, "C2": -0.13, "C3": -0.03, "C4": -0.05, "C5": -0.02, "C6": -0.03, "C7": -0.03, "C8": -0.03}, "mean_basin_volumes_Å3": {"C": 10.5, "H": 6.8, "I": 42.5}}, "structure": {"cell": {"a": 11.664, "c": 17.554}, "sites": [["C", "6c", 0, 0, 0.1291], ["C", "6c", 0, 0, 0.2761], ["C", "18f", 0.0017, 0.1205, 0.1628], ["C", "18f", 0.0031, 0.1226, 0.2426], ["C", "18f", 0.0029, 0.2228, 0.1221], ["C", "18f", 0.0012, 0.3455, 0.9067], ["C", "18f", 0.0077, 0.3294, 0.1609], ["C", "18f", 0.0083, 0.2286, 0.2812], ["H", "6c", 0, 0, 0.067], ["H", "18f", 0.0002, 0.2193, 0.0602], ["H", "18f", 0.0088, 0.4102, 0.1299], ["H", "18f", 0.0113, 0.2313, 0.3429], ["H", "18f", 0.0162, 0.4159, 0.27], ["I", "6c", 0, 0, 0.3992]], "relaxed_in": "r²SCAN+rVV10", "starting_structure": "a measured one from the Crystallography Open Database"}, "ground_state": {"method": "r²SCAN+rVV10", "program": "our DFT code", "energy_above_hull_meV_per_atom": 177, "magnetic_order": "none"}, "run_times": {"this_property": ["Our DFT code, r²SCAN+rVV10 single point with Bader charges (68 atoms, 81 k-points): 19 s on 16 vCPUs (AMD EPYC)."]}}